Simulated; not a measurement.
{"formula": "InN", "crystal": "InN", "space_group": "P6_3mc", "property": "how much a point defect lowers the lattice thermal conductivity", "of": {"defect": "Fe on In's site", "site": "2b (0.3333, 0.6667, -0.0022)", "charge": 1, "unpaired_electrons": 4, "masses_amu": {"Fe": 55.8, "In": 114.8}, "1e20_per_cm3_as_percent_of_the_atoms": 0.16}, "method": {"programs": "VASP 6.6.1, with our own scripts for the relaxations and force constants", "steps": ["The defect's spin and starting structure were taken from a separate search of ours in VASP, among several structures. By that search's energies in r²SCAN, set against HSE06's band edges, this is its stable charge for Fermi levels from 0.19 to 0.44 eV above the valence-band top, in a gap of 0.68 eV.", "The aim was to relax it in r²SCAN in supercells of 72 and 192 sites, and in HSE06 and PBEsol in 72, in a uniform background charge, and to take its force constants from moving the nearby atoms by ±0.02 Å, for its scattering of phonons. The runs have a cutoff of 420 eV and one k-point, away from Γ, but for r²SCAN's relaxation in the small supercell, which has 3 symmetric ones."], "sites_in_the_supercells": {"small": 72, "large": 192}}, "no_result": "Relaxed in r²SCAN, in the small supercell with 3 symmetric k-points, its highest filled level lies only 0.08 eV below the lowest empty one of that spin. Its vibrations would then mix those levels, which force constants don't describe.", "structure": {"host": {"cell_in_Å": {"r²SCAN": {"a": 3.552, "c": 5.729}, "HSE06": {"a": 3.541, "c": 5.712}, "PBEsol": {"a": 3.538, "c": 5.716}}, "sites_in_r²SCAN": [["In", "2b", 0.3333, 0.6667, -0.0022], ["N", "2b", 0.3333, 0.6667, 0.3772]], "starting_structure": "a measured one from the Crystallography Open Database"}}, "notes": ["VASP prints its BRMIX warning once in a charged cell's first, rough run, since that starts from neutral atoms' density. That one is harmless."], "run_times": ["r²SCAN relaxation in VASP, 2 runs (72 atoms): 2,338 to 2,370 s each on 32 vCPUs (AMD EPYC)."]}